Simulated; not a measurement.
{"formula": "RbTlSnSe3", "space_group": "C2/m", "property": "orbital make-up of the electronic states", "method": {"name": "r²SCAN+rVV10, with Löwdin's projections of the states", "program": "our DFT code", "known_error": "In our tests on 61 crystals, our DFT code and VASP agreed within 0.05 eV on a centre and 1 point on a share nine times in ten, but another choice of orbitals often changes a share by 10 to 60% of itself, and typically moves a centre by 0.1 eV, or by 0.3 for an early metal's d and 0.7 for a metal's p."}, "notes": ["Our DFT code projects the states on free atoms' orbitals, made orthogonal by Löwdin's method, and our own script averages over energy, so counts and shares are approximate.", "A shell's centre is the mean energy of the middle 80% of its filled states, over all its element's atoms, and its marks are the means around their 10% and 90% points. Its count includes its share of the bonds, so a formally empty shell has one too.", "Energies are from the valence-band top, and states are counted down to −17 eV. A shell may have gaps between its marks, so its centre is a mean and needn't be a level. Weight in a distant band can pull a mark far out, and the centre too.", "The shares of the highest filled and the lowest empty state are means over any states that are degenerate with them. Those within 0.3 eV can differ, since a flatter band nearby can outweigh that state.", "The rest of the states lies in shells that aren't named, such as most elements' outer s, or in no orbital, as between the atoms. Most metals' empty p shells aren't projected on, so their neighbours' counts and shares take in part of that weight.", "These states are calculated without spin–orbit coupling, which would split Rb 4p, Se 4p, Sn 5p and Tl 6p.", "The remaining notes are on the crystal's structure and ground state.", "The gap in r²SCAN+rVV10 is typically 20 to 30% too narrow, by our tests."], "structure": {"cell": {"a": 13.692, "b": 7.121, "c": 9.828, "beta": 121.95}, "sites": [["Rb", "4i", 0.0955, 0, 0.3789], ["Tl", "4i", 0.3189, 0, 0.1818], ["Sn", "4i", 0.376, 0, 0.812], ["Se", "4g", 0, 0.2294, 0], ["Se", "4i", 0.1868, 0, 0.7876], ["Se", "4i", 0.3956, 0, 0.575]], "relaxed_in": "r²SCAN+rVV10", "starting_structure": "a calculated one, made by putting other elements into a structure from the Materials Project or the Crystallography Open Database and relaxing it with the learned potential PET-OMat"}, "values": {"filled_shells": {"Rb 4p": {"electrons_per_atom": 6.0, "centre_eV": -10.46, "lower_mark_eV": -10.6, "upper_mark_eV": -10.4}, "Tl 6s": {"electrons_per_atom": 1.9, "centre_eV": -4.4, "lower_mark_eV": -5.0, "upper_mark_eV": -1.0}, "Tl 6p": {"electrons_per_atom": 0.9, "centre_eV": null, "lower_mark_eV": null, "upper_mark_eV": -0.8}, "Sn 5s": {"electrons_per_atom": 1.2, "centre_eV": -7.87, "lower_mark_eV": -13.3, "upper_mark_eV": -5.8}, "Sn 5p": {"electrons_per_atom": 2.1, "centre_eV": null, "lower_mark_eV": null, "upper_mark_eV": -2.0}, "Se 4p": {"electrons_per_atom": 4.7, "centre_eV": -1.62, "lower_mark_eV": -4.5, "upper_mark_eV": -0.4}}, "shares_within_0.3_eV_of_the_valence_band_top_percent": {"Se 4p": 83, "Tl 6s": 12, "Tl 6p": 2, "Sn 5p": 1, "the rest": 2}, "shares_within_0.3_eV_of_the_conduction_band_bottom_percent": {"Se 4p": 40, "Sn 5s": 29, "Tl 6p": 17, "Sn 5p": 4, "Tl 6s": 1, "the rest": 9}, "shares_of_the_highest_filled_state_percent": {"Se 4p": 81, "Tl 6s": 15, "Sn 5p": 1, "the rest": 2}, "shares_of_the_lowest_empty_state_percent": {"Se 4p": 34, "Sn 5s": 27, "Tl 6p": 24, "Sn 5p": 4, "Tl 6s": 1, "the rest": 11}}, "ground_state": {"method": "r²SCAN+rVV10", "program": "our DFT code", "energy_above_hull_meV_per_atom": 46, "magnetic_order": "none"}, "notes_on_the_results": {"notes": ["Part of Tl 6p lies far down, among the s bands, which pull its lower mark down to −12.2 eV, and can pull its centre too, which comes out at −2.90 eV, so neither is given as a value.", "Part of Sn 5p lies far down, among the s bands, which pull its lower mark down to −12.3 eV, and can pull its centre too, which comes out at −4.97 eV, so neither is given as a value.", "The highest energy at which Rb 4p holds most of the states is −10.34 eV, and the next band begins 3.50 eV above that."]}, "run_times": {"this_property": ["Our DFT code, r²SCAN+rVV10 single point with density of states (12 atoms, 4×4×4 k-mesh, 9×9×9 k-mesh for the density of states): 1.7 min on 16 vCPUs (Intel Xeon)."]}}